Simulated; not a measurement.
{"formula": "YAl3N4", "space_group": "Cm", "property": "a dopant's or impurity's charge states, levels and formation energy", "of": {"defect": "W on Y's site"}, "series": ["Guests on Y's site in YAl3N4 (Cm)", "W on Y's site in different crystals"], "results": {"r²SCAN": {"method": {"name": "r²SCAN supercell at one k-point, searched from several starting structures in PBEsol, corrected for its size, and set against HSE06's band edges, with the energies of the states that are stable or nearly so from a larger supercell of 144 atoms", "program": "VASP 6.6.1 for the supercells and the alignment of the band edges, and our DFT code for the host's permittivities, gap in HSE06 and competing phases, with our own scripts for the search, the relaxations and the size correction", "known_error": "As it's run here, against 33 measured levels of 4d and 5d metals on a site (21 in Si or Ge), this method was 0.18 eV off on average, or 14% of the gap (35% at worst), and mostly too high, where guessing mid-gap is 26% off. Any that it didn't find in the gap (5) count as at its edge. That passed our mark. The tests of the method as it's run here weren't blind: the calculation, and our rules for which values count, were refined after results on those cases had been seen, though nothing was fitted to them. Formation energies were checked only for 8 interstitial 3d metals in Si, and were 0.43 eV (16%) from measured ones on average, and mostly too low.", "formation_energies": "They are VASP's, all lowered by 0.22 eV, which is our DFT code's difference from it on single points at a charge of +2, each with its own elements. That is because VASP's PAW files here are lighter."}, "values": {"host_band_gap_in_HSE06_eV": 3.71, "stable_charges": [3, 2, 1, 0], "transition_levels": [{"charges": "+3/+2", "above_valence_band_eV": 1.67, "below_conduction_band_eV": 2.04}, {"charges": "+2/+1", "above_valence_band_eV": 2.29, "below_conduction_band_eV": 1.42}, {"charges": "+1/0", "above_valence_band_eV": 2.99, "below_conduction_band_eV": 0.72}], "formation_energy_with_fermi_level_at_valence_band_top_eV": {"+3": -5.9, "+2": -4.24, "+1": -1.95, "0": 1.04, "-1": 4.99, "-2": 8.88}, "formation_energy_with_fermi_level_in_mid_gap_eV": -0.53, "growth_for_these_energies": {"favours_the_defect": "most", "chemical_potentials_from_elements_at_0_K_eV": {"W": 0.0, "Y": -2.58}, "in_equilibrium_with": ["the phases into which the crystal would decompose, in its place", "elemental W", "solid Y₂WN₄ (structure from our own calculations)", "solid YN from the Materials Project"]}, "unpaired_electrons": {"+3": 0, "+2": 1, "+1": 2, "0": 1}, "capture_of_a_carrier": {"charge_before": 3, "captures": "electron", "zero_phonon_line_eV": 2.05, "relaxation_energy_eV": 0.66, "mean_phonon_energy_meV": 95, "huang_rhys_factor": 6.9, "classical_barrier_to_nonradiative_capture_eV": 0.72, "emission_peak_if_radiative_eV": 1.38, "emission_width_at_300_K_eV": 0.61}}, "bader_charges": {"method": "Bader's partition of r²SCAN's density in our DFT code, on VASP's structures and spins, in units of e. They are usually much smaller than formal charges.", "by_the_cell's_charge": {"+3": {"guest": 2.47, "atom_that_it_replaces": 1.93, "nearest_neighbours": [{"element": "N", "count": 4, "mean_charge": -1.89, "in_the_perfect_crystal": -2.27}]}, "+2": {"guest": 2.18, "atom_that_it_replaces": 1.93, "nearest_neighbours": [{"element": "N", "count": 4, "mean_charge": -2.0, "in_the_perfect_crystal": -2.27}]}, "+1": {"guest": 1.85, "atom_that_it_replaces": 1.93, "nearest_neighbours": [{"element": "N", "count": 4, "mean_charge": -2.08, "in_the_perfect_crystal": -2.27}]}, "0": {"guest": 1.49, "atom_that_it_replaces": 1.93, "nearest_neighbours": [{"element": "N", "count": 4, "mean_charge": -2.13, "in_the_perfect_crystal": -2.27}]}}}, "second_code": {"method": "Our DFT code repeated the stable states in r²SCAN as single points on VASP's structures and spins, with its own PAW files and its own energies of the elements. It then searched each for a lower electronic state, with the spin free and the atoms held. The structures, the band edges, any change in a larger supercell and any hydrogen-like estimate are taken from the first calculation, so those aren't checked.", "levels_above_valence_band": {"(+3/+2)": {"VASP_eV": 1.67, "dft_eV": 1.76, "difference_as_percent_of_the_gap": 2.5}, "(+2/+1)": {"VASP_eV": 2.29, "dft_eV": 2.35, "difference_as_percent_of_the_gap": 1.6}, "(+1/0)": {"VASP_eV": 2.99, "dft_eV": 3.03, "difference_as_percent_of_the_gap": 1.0}}, "formation_energy_from_the_elements_in_mid_gap": {"VASP_eV": 2.28, "dft_eV": 2.06, "difference_as_percent": -9.8}, "search_by_charge": {"+3": "It found no state more than 0.05 eV lower.", "+2": "It found no state more than 0.05 eV lower.", "+1": "It found no state more than 0.05 eV lower.", "0": "It found no state more than 0.05 eV lower."}}, "g0w0": {"method": "Our DFT code ran G₀W₀ from r²SCAN, without spin–orbit coupling, on the host's own cell, with a k-mesh of 4×3×4, and on the defect's closed shells, with the supercell's 72 sites and one k-point. A closed shell's quasiparticle gives the level with the atoms held, and our own code corrects that for the cell's size, taking its charge as a point. VASP's energy of the relaxation that follows is added where an electron leaves, and subtracted where one arrives. A level that takes several electrons at once is the mean of its steps. These levels weren't converged in the cell's size or checked against measurements, and a d or f level can depend strongly on the functional from which G₀W₀ starts.", "host's_gap_eV": 4.09, "levels": {"(+3/+2)": {"r²SCAN's_level_as_percent_of_HSE06's_gap": 45, "G₀W₀'s_level_above_its_valence_band_eV": 1.64, "as_percent_of_its_gap": 40, "steps": [{"from_charge": 3, "to_charge": 2, "G₀W₀'s_level_with_the_atoms_held_eV": 2.29, "r²SCAN's_relaxation_energy_eV": 0.66, "change_in_a_larger_supercell_eV": 0.01}]}}}}, "HSE06": {"method": {"name": "HSE06 supercell at one k-point, with the atoms relaxed from where r²SCAN left them after a search in PBEsol, and corrected for its size, with r²SCAN's changes of energy in a larger supercell of 144 atoms", "program": "Our DFT code, after the semilocal runs in VASP 6.6.1, with our own scripts for the search, the relaxations and the size correction", "known_error": "As it's run here, against 33 measured levels of 4d and 5d metals on a site (21 in Si or Ge), this method was 0.12 eV off on average, or 10% of the gap (32% at worst), and mostly too high, where guessing mid-gap is 26% off. Any that it didn't find in the gap (6) count as at its edge. That passed our mark. The tests of the method as it's run here weren't blind: the calculation, and our rules for which values count, were refined after results on those cases had been seen, though nothing was fitted to them."}, "values": {"host_band_gap_eV": 3.73, "stable_charges": [3, 2, 1, 0], "transition_levels": [{"charges": "+3/+2", "above_valence_band_eV": 1.63, "below_conduction_band_eV": 2.1}, {"charges": "+2/+1", "above_valence_band_eV": 2.26, "below_conduction_band_eV": 1.47}, {"charges": "+1/0", "above_valence_band_eV": 2.94, "below_conduction_band_eV": 0.79}], "capture_of_a_carrier": {"charge_before": 3, "captures": "electron", "zero_phonon_line_eV": 2.1, "relaxation_energy_eV": 0.71, "mean_phonon_energy_meV": 97, "huang_rhys_factor": 7.3, "classical_barrier_to_nonradiative_capture_eV": 0.68, "emission_peak_if_radiative_eV": 1.39, "emission_width_at_300_K_eV": 0.63}}}, "DD-RSH-CAM": {"method": {"name": "DD-RSH-CAM supercell at one k-point, with the atoms relaxed from where r²SCAN left them after a search in PBEsol, and corrected for its size, with r²SCAN's changes of energy in a larger supercell of 144 atoms", "program": "Our DFT code, after the semilocal runs in VASP 6.6.1, with our own scripts for the search, the relaxations and the size correction", "known_error": "As it's run here, against 31 measured levels of 4d and 5d metals on a site (21 in Si or Ge), this method was 0.17 eV off on average, or 13% of the gap (32% at worst), and mostly too high, where guessing mid-gap is 25% off. Any that it didn't find in the gap (6) count as at its edge. That passed our mark. It gave no value for 2 more. The tests of the method as it's run here weren't blind: the calculation, and our rules for which values count, were refined after results on those cases had been seen, though nothing was fitted to them."}, "values": {"host_band_gap_eV": 4.26, "stable_charges": [3, 2, 1, 0], "transition_levels": [{"charges": "+3/+2", "above_valence_band_eV": 2.02, "below_conduction_band_eV": 2.24}, {"charges": "+2/+1", "above_valence_band_eV": 2.66, "below_conduction_band_eV": 1.6}, {"charges": "+1/0", "above_valence_band_eV": 3.43, "below_conduction_band_eV": 0.83}], "capture_of_a_carrier": {"charge_before": 3, "captures": "electron", "zero_phonon_line_eV": 2.24, "relaxation_energy_eV": 0.76, "mean_phonon_energy_meV": 98, "huang_rhys_factor": 7.7, "classical_barrier_to_nonradiative_capture_eV": 0.72, "emission_peak_if_radiative_eV": 1.48, "emission_width_at_300_K_eV": 0.66}}}}, "agreement": "The functionals r²SCAN, HSE06 and DD-RSH-CAM agree that this defect can turn positive (a donor level), and that it is stable at a charge of +3, +2, +1 and 0. A level counts here however deep it is, and needn't dope the crystal. Of the levels that can be compared, (+3/+2) differs most: r²SCAN, HSE06 and DD-RSH-CAM put it 45%, 44% and 47% of the way up their gaps, and differ by 3% of the gap. These results aren't independent: the hybrids start from r²SCAN's structures and spins, or from each other's, and try no other charge, and r²SCAN takes HSE06's band edges.", "formation_energy_from_the_elements_in_mid_gap": {"about": "The guest comes from its element at 0 K, and any atom that it replaces returns to its own, so no compound limits their chemical potentials. The Fermi level is in the middle of HSE06's gap, and each method has its own lowest charge there. The elements have r²SCAN's structures and magnetic orders in each method, but for weak moments and moves worth under 0.05 eV, and any change that r²SCAN found in a larger supercell is added in each. Unless it's noted otherwise, the r²SCAN and rev-vdW-DF2 values are VASP's, shifted by our DFT code's difference from it on single points in r²SCAN. The HSE06 value comes from the same code and supercells as its levels, with no dispersion forces. The rev-vdW-DF2 value comes from single points in VASP on r²SCAN's structures and spins, at each charge within 0.5 eV of the lowest in r²SCAN. HSE06's and rev-vdW-DF2's formation energies haven't been checked against measurements. HSE06's value rests on elemental W and Y, and a hybrid is poorly suited to a metal with partly filled d bands. The shift of VASP's values is 0.22 eV downwards.", "r²SCAN": {"program": "VASP, shifted towards our DFT code", "charge": 2, "energy_eV": 2.06}, "HSE06": {"program": "our DFT code", "charge": 2, "energy_eV": 2.28, "by_charge_with_fermi_level_at_valence_band_top_eV": {"+3": -3.08, "+2": -1.45, "+1": 0.81, "0": 3.75}}, "rev-vdW-DF2": {"program": "VASP, shifted towards our DFT code", "charge": 2, "energy_eV": 2.24}, "agreement": {"on_the_sign": "they agree", "spread_eV": 0.22, "spread_as_percent_of_the_mean_size": 10}}, "explaining_quantities": {"about": "These are for the first supercell, and the charges that came out stable, except those whose energy is only an estimate. Each functional relaxes from the last one's structure, and stops once it's predicted to gain under 8 meV more (16 in r²SCAN, after its first step), so distances may be a few hundredths of an Å off its own minimum, or still the last one's. One k-point can split bonds that should be equal, by as much as 6% for a soft centre in a narrow gap, and so a splitting of that size doesn't show a real distortion. A guest's move off its site may be false too. Orbitals are Kohn–Sham ones at the supercell's one k-point, which misses the band edges, and count from that functional's own valence-band top with no correction for the cell's charge, so they aren't transition levels. The nearest atoms needn't all be bonded.", "host_band_edges_on_r²SCAN's_structure_with_the_mean_potentials_aligned": {"r²SCAN": {"valence_band_top_eV": 0.0, "conduction_band_bottom_eV": 2.99}, "HSE06": {"valence_band_top_eV": -0.67, "conduction_band_bottom_eV": 3.04}}, "host_static_permittivity_in_r²SCAN_principal_values": [9.7, 9.8, 11.6], "r²SCAN": {"moments_and_shares": "within VASP's atomic spheres", "nearest_atoms_of_the_replaced_atom_Å": {"N": [2.13, 2.13, 2.2, 2.21]}, "by_charge": {"+3": {"nearest_atoms_Å": {"N": [1.85, 1.85, 1.89, 1.91]}, "guest_off_its_site_Å": 0.03, "largest_move_of_a_host_atom_Å": 0.3, "the_cell's_moment_μB": 0, "highest_filled_orbital": {"eV": -0.16, "percent_on_the_guest": 0}, "lowest_empty_orbital": {"eV": 2.04, "percent_on_the_guest": 73}}, "+2": {"nearest_atoms_Å": {"N": [1.89, 1.89, 1.96, 1.97]}, "guest_off_its_site_Å": 0.01, "largest_move_of_a_host_atom_Å": 0.25, "the_cell's_moment_μB": 1, "moment_on_the_guest_μB": 0.77, "highest_filled_orbital": {"eV": 1.7, "percent_on_the_guest": 72}, "lowest_empty_orbital": {"eV": 2.49, "percent_on_the_guest": 60}}, "+1": {"nearest_atoms_Å": {"N": [1.96, 1.97, 1.99, 1.99]}, "guest_off_its_site_Å": 0.13, "largest_move_of_a_host_atom_Å": 0.26, "the_cell's_moment_μB": 2, "moment_on_the_guest_μB": 1.31, "highest_filled_orbital": {"eV": 1.85, "percent_on_the_guest": 54}, "lowest_empty_orbital": {"eV": 3.06, "percent_on_the_guest": 51}}, "0": {"nearest_atoms_Å": {"N": [1.95, 1.96, 2.09, 2.09]}, "guest_off_its_site_Å": 0.25, "largest_move_of_a_host_atom_Å": 0.29, "the_cell's_moment_μB": 1, "moment_on_the_guest_μB": 0.8, "highest_filled_orbital": {"eV": 2.24, "percent_on_the_guest": 52}, "lowest_empty_orbital": {"eV": 3.5, "percent_on_the_guest": 56}}}}, "HSE06": {"moments_and_shares": "Hirshfeld's and Voronoi's, in our DFT code", "nearest_atoms_of_the_replaced_atom_Å": {"N": [2.12, 2.12, 2.19, 2.21]}, "by_charge": {"+3": {"nearest_atoms_Å": {"N": [1.84, 1.84, 1.88, 1.89]}, "guest_off_its_site_Å": 0.03, "largest_move_of_a_host_atom_Å": 0.31, "the_cell's_moment_μB": 0, "highest_filled_orbital": {"eV": -0.16, "percent_on_the_guest": 0}, "lowest_empty_orbital": {"eV": 3.17, "percent_on_the_guest": 51}}, "+2": {"nearest_atoms_Å": {"N": [1.89, 1.89, 1.95, 1.96]}, "guest_off_its_site_Å": 0.01, "largest_move_of_a_host_atom_Å": 0.25, "the_cell's_moment_μB": 1, "moment_on_the_guest_μB": 0.7, "highest_filled_orbital": {"eV": 1.76, "percent_on_the_guest": 52}, "lowest_empty_orbital": {"eV": 3.53, "percent_on_the_guest": 41}}, "+1": {"nearest_atoms_Å": {"N": [1.95, 1.96, 1.99, 1.99]}, "guest_off_its_site_Å": 0.14, "largest_move_of_a_host_atom_Å": 0.27, "the_cell's_moment_μB": 2, "moment_on_the_guest_μB": 1.24, "highest_filled_orbital": {"eV": 2.01, "percent_on_the_guest": 40}, "lowest_empty_orbital": {"eV": 3.94, "percent_on_the_guest": 33}}, "0": {"nearest_atoms_Å": {"N": [1.94, 1.94, 2.08, 2.08]}, "guest_off_its_site_Å": 0.24, "largest_move_of_a_host_atom_Å": 0.3, "the_cell's_moment_μB": 1, "moment_on_the_guest_μB": 0.72, "highest_filled_orbital": {"eV": 2.56, "percent_on_the_guest": 40}, "lowest_empty_orbital": {"eV": 4.45, "percent_on_the_guest": 19}}}}, "DD-RSH-CAM": {"moments_and_shares": "Hirshfeld's and Voronoi's, in our DFT code", "nearest_atoms_of_the_replaced_atom_Å": {"N": [2.12, 2.12, 2.19, 2.21]}, "by_charge": {"+3": {"nearest_atoms_Å": {"N": [1.83, 1.83, 1.87, 1.89]}, "guest_off_its_site_Å": 0.03, "largest_move_of_a_host_atom_Å": 0.32, "the_cell's_moment_μB": 0, "highest_filled_orbital": {"eV": -0.16, "percent_on_the_guest": 0}, "lowest_empty_orbital": {"eV": 4.0, "percent_on_the_guest": 50}}, "+2": {"nearest_atoms_Å": {"N": [1.88, 1.88, 1.95, 1.96]}, "guest_off_its_site_Å": 0.01, "largest_move_of_a_host_atom_Å": 0.25, "the_cell's_moment_μB": 1, "moment_on_the_guest_μB": 0.72, "highest_filled_orbital": {"eV": 1.71, "percent_on_the_guest": 51}, "lowest_empty_orbital": {"eV": 4.28, "percent_on_the_guest": 40}}, "+1": {"nearest_atoms_Å": {"N": [1.95, 1.96, 1.99, 1.99]}, "guest_off_its_site_Å": 0.14, "largest_move_of_a_host_atom_Å": 0.26, "the_cell's_moment_μB": 2, "moment_on_the_guest_μB": 1.29, "highest_filled_orbital": {"eV": 2.04, "percent_on_the_guest": 41}, "lowest_empty_orbital": {"eV": 4.72, "percent_on_the_guest": 29}}, "0": {"nearest_atoms_Å": {"N": [1.94, 1.94, 2.08, 2.08]}, "guest_off_its_site_Å": 0.24, "largest_move_of_a_host_atom_Å": 0.29, "the_cell's_moment_μB": 1, "moment_on_the_guest_μB": 0.76, "highest_filled_orbital": {"eV": 2.73, "percent_on_the_guest": 40}, "lowest_empty_orbital": {"eV": 5.11, "percent_on_the_guest": 9}}}}}, "structure": {"host": {"relaxed_in": "r²SCAN", "relaxed_by": "our DFT code", "cell": {"a": 11.845, "b": 3.271, "c": 5.736, "beta": 118.34}, "sites": [["Y", "2a", 0, 0, 0], ["Al", "2a", 0.2359, 0, 0.8852], ["Al", "2a", 0.4979, 0, 0.4855], ["Al", "2a", 0.7508, 0, 0.414], ["N", "2a", 0.053, 0, 0.6809], ["N", "2a", 0.3036, 0, 0.2896], ["N", "2a", 0.5731, 0, 0.2669], ["N", "2a", 0.7878, 0, 0.784]], "starting_structure": "an ordered model of a disordered alloy, made by putting other elements into a structure from the Materials Project or the Crystallography Open Database and relaxing it with the learned potential PET-OMat"}, "defect_in_r²SCAN": {"supercell_vectors_Å": [[0.0, -9.812, 0.0], [9.133, 0.0, 5.029], [-8.634, -4.906, 5.067]], "the_16_nearest_atoms_from_the_guest_by_charge_Å": {"+3": [["N", 0.14, -1.39, 1.21], ["N", 0.14, 1.39, 1.21], ["N", -1.67, 0.0, -0.89], ["N", 1.36, 0.0, -1.34], ["Al", 3.17, 0.0, -0.46], ["Al", -1.24, 0.0, -3.0], ["Y", 0.04, -3.25, 0.03], ["Y", 0.04, 3.25, 0.03], ["Al", -1.39, -1.6, 2.47], ["Al", -1.4, 1.6, 2.47], ["N", 2.9, 0.0, 1.52], ["Al", 1.96, -1.6, 2.11], ["Al", 1.96, 1.6, 2.11], ["Al", -2.79, 1.72, -0.47], ["Al", -2.8, -1.72, -0.47], ["Al", 1.35, 1.71, -2.57]], "+2": [["N", 0.13, -1.41, 1.25], ["N", 0.11, 1.41, 1.25], ["N", 1.33, -0.01, -1.44], ["N", -1.72, 0.01, -0.96], ["Al", 3.11, 0.0, -0.5], ["N", 2.86, 0.0, 1.49], ["Al", 1.89, 1.6, 2.08], ["Al", -1.4, -1.6, 2.45], ["Al", 1.9, -1.6, 2.09], ["Y", 0.01, -3.24, 0.02], ["Al", -1.4, 1.6, 2.45], ["Y", 0.01, 3.25, 0.02], ["Al", -1.29, 0.0, -2.98], ["Al", -2.79, -1.67, -0.52], ["Al", -2.79, 1.68, -0.52], ["Al", 1.33, 1.68, -2.58]], "+1": [["N", 1.39, 0.0, -1.38], ["N", -1.74, 0.0, -0.92], ["N", 0.17, -1.38, 1.42], ["N", 0.17, 1.38, 1.42], ["Al", -1.28, 0.0, -2.89], ["Al", 3.15, 0.0, -0.39], ["Y", 0.05, -3.17, 0.16], ["Y", 0.05, 3.18, 0.16], ["Al", -2.75, -1.66, -0.42], ["Al", -2.75, 1.67, -0.42], ["Al", -1.32, -1.57, 2.56], ["Al", -1.32, 1.58, 2.56], ["Al", 1.37, -1.68, -2.48], ["Al", 1.37, 1.68, -2.47], ["Al", 1.9, -1.57, 2.2], ["Al", 1.9, 1.57, 2.2]], "0": [["N", 1.46, 0.0, -1.3], ["N", -1.75, 0.0, -0.88], ["N", 0.24, -1.34, 1.59], ["N", 0.24, 1.34, 1.59], ["Al", -1.23, 0.0, -2.81], ["Y", 0.1, -3.1, 0.26], ["Y", 0.1, 3.1, 0.27], ["Al", -2.68, -1.67, -0.33], ["Al", -2.68, 1.67, -0.33], ["Al", 3.19, 0.0, -0.28], ["Al", 1.41, 1.68, -2.35], ["Al", 1.42, -1.68, -2.35], ["Al", -1.24, -1.56, 2.69], ["Al", -1.24, 1.56, 2.69], ["Al", 1.93, -1.55, 2.33], ["Al", 1.93, 1.55, 2.33]]}}}, "notes": {"on all the methods": ["Charges from +3 to −3 were calculated, in a supercell of 72 atoms whose images lie 9.8 Å apart. There, at one mean-value k-point, away from Γ, VASP relaxed 93 defect structures with PBEsol, and then, with r²SCAN, the best at each charge that the defect held. A relaxation stops, often at its first step in the second functional, once it is predicted to gain under 4 meV more in the first or 8 meV in the second (16 after its first step), and that gain is counted. One that runs out of steps may have up to 50 meV left. The size correction (after Kumagai and Oba) uses a static permittivity of 9.7 to 11.6 by axis. Of the structures in PBEsol, 48 began from random distortions, at charges of +3, +2, +1, 0, −1 and −2. Where PBEsol left other forms near the best there, the lowest few were relaxed in r²SCAN too. Last, two in PBEsol began from the best structure of a nearby charge. That stage found no clearly lower state that is counted.", "Only the nearest neighbours are listed, so longer bonds may be left out.", "Every value leaves out spin–orbit coupling, which in r²SCAN hardly changes the host's gap. It is strong in the 5d shell of W, so any level or spin that involves that shell is less sure.", "The host was relaxed with its symmetry kept. On a coarser k-mesh that both codes took, VASP's gap with the supercell's PAW files differs from our DFT code's in HSE06 by −0.021 eV (−0.6%), and in DD-RSH-CAM by −0.032 eV (−0.8%).", "DD-RSH-CAM's share of exact exchange comes from the electronic permittivity in r²SCAN, and wasn't made self-consistent. Fitted to the screening in the random-phase approximation on r²SCAN's bands, its inverse range is 1.39 Å⁻¹.", "The search can still miss a lower structure. In 91 settled defects of a random sample, twelve further random starting structures at each charge that they held lowered the least energy at some Fermi level by over 0.1 eV in 11, in r²SCAN's first supercell. The median of those falls was 0.4 eV (17% of the gap), and the largest 1.9 eV. Counting unstable charges too, 27 of 424 states fell by over 0.1 eV. This record's values include no such further random structures.", "To scale any error here, 0.1 eV is 2.7% of this crystal's gap in HSE06. The tests and other runs of ours that the methods' notes cite mostly used earlier builds of the programs."], "on r²SCAN": ["Aligned by the mean electrostatic potential, HSE06's valence-band top lies 0.67 eV below r²SCAN's, and its conduction-band bottom 0.05 eV above r²SCAN's, whose gap is 2.99 eV with the supercell's settings. Unless it is said below, a deep level stays put while those edges move, so its depth changes by that edge's shift.", "With r²SCAN, VASP also relaxed the states that are stable or nearly so in a larger supercell, of 144 atoms whose images lie 12.4 Å apart, and corrected them likewise. That changed their energies by −0.06 eV at +3, −0.05 eV at +2, −0.09 eV at +1, −0.22 eV at 0 and −0.20 eV at −1. The results include those changes, while the structures and the relaxation that follows a capture are the first cell's. Any other charge takes the change of the nearest one that was repeated. Counting from the valence-band top, the first cell alone gave (+3/+2) at 1.65 eV; (+2/+1) at 2.33 eV; (+1/0) at 3.13 eV. A still larger cell might move (+1/0) by up to as much again, either way.", "No negative state was found to be stable in the gap (though the crossing (0/−1) lies only 0.24 eV inside the conduction band).", "At a charge of +3, it has 4 N at 1.85 to 1.91 Å, where Y had 4 N at 2.12 to 2.21 Å. At a charge of +2, with one unpaired electron and 86% of the atoms' spin on one W, it has 4 N at 1.89 to 1.97 Å, where Y had 4 N at 2.12 to 2.21 Å. At a charge of +1, with two unpaired electrons and 77% of the atoms' spin on one W, it has 4 N at 1.96 to 1.99 Å, where Y had 4 N at 2.12 to 2.21 Å. At a charge of 0, with one unpaired electron and 86% of the atoms' spin on one W, it has 4 N at 1.95 to 2.09 Å, where Y had 4 N at 2.12 to 2.21 Å, and lies 0.3 Å off the site.", "These energies put the crystal 276 meV per atom above its competing phases of other formulas, so it is taken as level with them, which narrows the chemical potentials' range or fixes them.", "At a charge of +3 the defect can capture an electron from the conduction-band bottom, which frees 2.05 eV. The atoms then move, by 1.0 amu^½ Å in mass-weighted distance, and give 0.66 eV to phonons, so the emission peaks at 1.38 eV. Of that relaxation, 0.20 eV is the correction for the cell's size, mostly for the ions' polarisation beyond it. The motion and its forces are only those within the cell. By the forces that set off that motion, the phonons' mean energy is 95 meV, and so the Huang–Rhys factor is 6.9. That makes the band 0.59 eV wide at half its height in the cold, and 0.61 eV at 300 K. The two states' parabolas cross 0.72 eV up, which is the classical barrier to capture without light. Any error in HSE06's gap passes into these energies. Stiff modes rule the phonons' mean energy, so the Huang–Rhys factor is a lower bound. This isn't the light of a transition within W's own d or f shells, which wasn't calculated. In our tests of an earlier version of this method in GaN, emission peaks were 0.15 to 0.9 eV too low, or 4 to 26% of its gap.", "Where W has a partly filled d or f shell, its levels are less sure, since r²SCAN misplaces such a shell.", "With the Fermi level at the valence-band top, the formation energy is 13.18 eV at a charge of −3. By these runs that charge is never stable, and in a larger cell the defect may not keep it.", "N₂ is taken as no richer than at 1000 K and 1 bar, and all else is at 0 K. With the Fermi level less than 2.12 eV above the valence-band top its energy is below zero, so it would form until it had pushed the Fermi level back. No growth is in equilibrium with so unstable a crystal. ", "The size correction reaches 1.7 eV in the first supercell, so the energy at a charge of +3 is less sure. HSE06 often makes so wide a gap too narrow, by a few tenths of an eV or, in the widest, by over 2 eV, so levels may lie further from one edge or both than is given, and one just inside the true gap may be missed. The edges' error also passes into the formation energies of charged states, and of those with a shallow or localised carrier.", "The chemical potentials rest on energies at 0 K in r²SCAN, by our DFT code, of the elements, the host and any competing phases, each relaxed within its symmetry and searched for lower magnetic states in small cells. Those phases were picked from lists of known and predicted crystals by earlier calculations and learned potentials' estimates, so one may have been missed. Unmeasured cells that seem to be only the host with a little of the guest weren't counted.", "The potentials depend on a compound of which our lists have no measured structure. If it isn't really so stable, the defect would usually cost less."], "on HSE06": ["Our DFT code then relaxed the perfect cell and ten of the defect's structures in HSE06, on the same lattice. The perfect cell's atoms moved by up to 0.01 Å, which gained 0.02 eV, and the defect's structures were given the same moves beforehand. The valence-band top and the gap of 3.73 eV are HSE06's by our DFT code for the crystal's own cell, whose atoms were relaxed likewise, but on a k-mesh and with its symmetry kept. That widened the gap by 0.02 eV.", "At each structure's end our DFT code searched for a lower electronic state, with the net spin free. The atoms were held in that search, so it can miss a state that is lower only once they have moved. For the states that count it found none more than 0.03 eV lower.", "With r²SCAN, VASP also relaxed the states that are stable or nearly so in a larger supercell, of 144 atoms whose images lie 12.4 Å apart, and corrected them likewise. That changed their energies by −0.06 eV at +3, −0.05 eV at +2, −0.09 eV at +1, −0.22 eV at 0 and −0.20 eV at −1. HSE06 wasn't run in that cell, and its energies at those charges are given the same changes. A still larger cell might move a level by up to as much again, either way. Any other charge takes the change of the nearest one that was repeated.", "As the Fermi level rises through the gap, the defect's charge goes from +3 to +2, then +1, then 0. (+3/+2) lies 1.63 eV above the valence-band top and 2.10 eV below the conduction-band bottom. (+2/+1) lies 2.26 eV above the valence-band top and 1.47 eV below the conduction-band bottom. (+1/0) lies 2.94 eV above the valence-band top and 0.79 eV below the conduction-band bottom. No negative state was found to be stable in the gap (though the crossing (0/−1) lies only 0.25 eV inside the conduction band).", "Counting from the valence-band top, the study from r²SCAN's energies, in HSE06's gap of 3.71 eV on r²SCAN's structure, has (+3/+2) at 1.66 eV; (+2/+1) at 2.29 eV; (+1/0) at 2.99 eV.", "At a charge of +3, it has 4 N at 1.84 to 1.89 Å, where Y had 4 N at 2.12 to 2.21 Å. At a charge of +2, with one unpaired electron and 69% of the atoms' spin on one W, it has 4 N at 1.89 to 1.96 Å, where Y had 4 N at 2.12 to 2.21 Å. At a charge of +1, with two unpaired electrons and 62% of the atoms' spin on one W, it has 4 N at 1.95 to 1.99 Å, where Y had 4 N at 2.12 to 2.21 Å. At a charge of 0, with one unpaired electron and 72% of the atoms' spin on one W, it has 4 N at 1.94 to 2.08 Å, where Y had 4 N at 2.12 to 2.21 Å.", "At a charge of −3 it can rearrange, but the best such structure that was found misses being stable by 0.79 eV where it comes nearest: it has 4 N at 1.86 to 2.34 Å, where Y had 4 N at 2.12 to 2.21 Å, and lies 0.5 Å off the site, and one N atom has moved 1.0 Å off its site.", "The defect's own relaxation in HSE06 gained 0.01 eV at +3, 0.01 eV at +2, 0.02 eV at +1, 0.01 eV at 0, 0.02 eV at −1, 0.03 eV at −2 and 0.01 eV at −3.", "At a charge of +3 the defect can capture an electron from the conduction-band bottom, which frees 2.10 eV. The atoms then move, by 1.1 amu^½ Å in mass-weighted distance, and give 0.71 eV to phonons, so the emission peaks at 1.39 eV. Of that relaxation, 0.20 eV is the correction for the cell's size, mostly for the ions' polarisation beyond it. The motion and its forces are only those within the cell. By the forces that set off that motion, the phonons' mean energy is 97 meV, and so the Huang–Rhys factor is 7.3. That makes the band 0.62 eV wide at half its height in the cold, and 0.63 eV at 300 K. The two states' parabolas cross 0.68 eV up, which is the classical barrier to capture without light. Any error in HSE06's gap passes into these energies. Stiff modes rule the phonons' mean energy, so the Huang–Rhys factor is a lower bound. This isn't the light of a transition within W's own d or f shells, which wasn't calculated. This hybrid's light, as it's calculated here, wasn't checked against measurement.", "Where W has a partly filled d or f shell, its levels are less sure, since its starting structures and spins come from semilocal functionals, and a hybrid too can misplace such a shell.", "HSE06 often makes so wide a gap too narrow, by a few tenths of an eV or, in the widest, by over 2 eV, so levels may lie further from one edge or both than is given, and one just inside the true gap may be missed."], "on DD-RSH-CAM": ["Our DFT code then relaxed the perfect cell and ten of the defect's structures in DD-RSH-CAM, on the same lattice. The perfect cell's atoms moved by up to 0.01 Å, which gained 0.03 eV, and the defect's structures were given the same moves beforehand. The valence-band top and the gap of 4.26 eV are DD-RSH-CAM's by our DFT code for the crystal's own cell, whose atoms were relaxed likewise, but on a k-mesh and with its symmetry kept. That widened the gap by 0.04 eV. DD-RSH-CAM's share of exact exchange falls from 100% at short range to 20% at long range, which is the inverse of the crystal's electronic permittivity, and is half way between at 0.3 Å.", "At each structure's end our DFT code searched for a lower electronic state, with the net spin free. The atoms were held in that search, so it can miss a state that is lower only once they have moved. For the states that count it found none more than 0.03 eV lower.", "With r²SCAN, VASP also relaxed the states that are stable or nearly so in a larger supercell, of 144 atoms whose images lie 12.4 Å apart, and corrected them likewise. That changed their energies by −0.06 eV at +3, −0.05 eV at +2, −0.09 eV at +1, −0.22 eV at 0 and −0.20 eV at −1. DD-RSH-CAM wasn't run in that cell, and its energies at those charges are given the same changes. A still larger cell might move a level by up to as much again, either way. Any other charge takes the change of the nearest one that was repeated.", "As the Fermi level rises through the gap, the defect's charge goes from +3 to +2, then +1, then 0. (+3/+2) lies 2.02 eV above the valence-band top and 2.24 eV below the conduction-band bottom. (+2/+1) lies 2.66 eV above the valence-band top and 1.60 eV below the conduction-band bottom. (+1/0) lies 3.43 eV above the valence-band top and 0.83 eV below the conduction-band bottom. No negative state was found to be stable in the gap (though the crossing (0/−1) lies only 0.17 eV inside the conduction band).", "Counting from the valence-band top, the study from r²SCAN's energies, in HSE06's gap of 3.7 eV, has (+3/+2) at 1.66 eV; (+2/+1) at 2.29 eV; (+1/0) at 2.99 eV. That puts (+3/+2) 2.05 eV, (+2/+1) 1.42 eV and (+1/0) 0.72 eV below HSE06's conduction-band bottom.", "At a charge of +3, it has 4 N at 1.83 to 1.89 Å, where Y had 4 N at 2.12 to 2.21 Å. At a charge of +2, with one unpaired electron and 71% of the atoms' spin on one W, it has 4 N at 1.88 to 1.96 Å, where Y had 4 N at 2.12 to 2.21 Å. At a charge of +1, with two unpaired electrons and 64% of the atoms' spin on one W, it has 4 N at 1.95 to 1.99 Å, where Y had 4 N at 2.12 to 2.21 Å. At a charge of 0, with one unpaired electron and 74% of the atoms' spin on one W, it has 4 N at 1.94 to 2.08 Å, where Y had 4 N at 2.12 to 2.21 Å.", "At a charge of −3 it can rearrange, but the best such structure that was found misses being stable by 0.68 eV where it comes nearest: it has 4 N at 1.86 to 2.35 Å, where Y had 4 N at 2.12 to 2.21 Å, and lies 0.6 Å off the site, and one N atom has moved 1.0 Å off its site.", "The defect's own relaxation in DD-RSH-CAM gained 0.03 eV at +3, 0.02 eV at +2, 0.02 eV at +1, 0.01 eV at 0, 0.03 eV at −1, 0.04 eV at −2 and 0.01 eV at −3.", "At a charge of +3 the defect can capture an electron from the conduction-band bottom, which frees 2.24 eV. The atoms then move, by 1.1 amu^½ Å in mass-weighted distance, and give 0.76 eV to phonons, so the emission peaks at 1.48 eV. Of that relaxation, 0.20 eV is the correction for the cell's size, mostly for the ions' polarisation beyond it. The motion and its forces are only those within the cell. By the forces that set off that motion, the phonons' mean energy is 98 meV, and so the Huang–Rhys factor is 7.7. That makes the band 0.64 eV wide at half its height in the cold, and 0.66 eV at 300 K. The two states' parabolas cross 0.72 eV up, which is the classical barrier to capture without light. Any error in DD-RSH-CAM's gap passes into these energies. Stiff modes rule the phonons' mean energy, so the Huang–Rhys factor is a lower bound. This isn't the light of a transition within W's own d or f shells, which wasn't calculated. This hybrid's light, as it's calculated here, wasn't checked against measurement.", "Where W has a partly filled d or f shell, its levels are less sure, since its starting structures and spins come from semilocal functionals, and a hybrid too can misplace such a shell."]}, "run_times": ["HSE06 single point, with a search for lower states, in our DFT code, 2 runs (72 atoms): 175 to 1,109 s each on 8 vCPUs (AMD EPYC, Intel Xeon).", "HSE06 relaxation, with a search for lower states, in our DFT code, 11 runs (72 atoms): 117 to 2,530 s each on 8 vCPUs (AMD EPYC, Intel Xeon).", "HSE06 band edges of the host in our DFT code (8 atoms): 15 s on 16 vCPUs (AMD EPYC).", "HSE06 relaxation of the host's own cell in our DFT code (8 atoms): 34 s on 8 vCPUs (AMD EPYC).", "HSE06 band edges of the host in our DFT code (8 atoms): 35 s on 8 vCPUs (Intel Xeon).", "DD-RSH-CAM single point, with a search for lower states, in our DFT code, 2 runs (72 atoms): 261 to 525 s each on 8 vCPUs (AMD EPYC).", "DD-RSH-CAM relaxation, with a search for lower states, in our DFT code, 11 runs (72 atoms): 179 to 2,780 s each on 8 vCPUs (AMD EPYC, Intel Xeon).", "DD-RSH-CAM band edges of the host in our DFT code (8 atoms): 25 s on 16 vCPUs (AMD EPYC).", "DD-RSH-CAM relaxation of the host's own cell in our DFT code (8 atoms): 42 s on 8 vCPUs (AMD EPYC).", "DD-RSH-CAM band edges of the host in our DFT code (8 atoms): 39 s on 8 vCPUs (AMD EPYC).", "HSE06 single point of a reference in our DFT code, 2 runs (1 to 2 atoms): 24 to 66 s each on 8 vCPUs (AMD EPYC, Intel Xeon).", "r²SCAN single point, with a search for lower states, in our DFT code, 5 runs (72 atoms): 29 to 225 s each on 8 vCPUs (AMD EPYC, Intel Xeon).", "r²SCAN single point of a reference in our DFT code, 2 runs (1 to 2 atoms): 6 to 10 s each on 8 vCPUs (AMD EPYC, Intel Xeon).", "G₀W₀ of the host in our DFT code (8 atoms): 34 s on 16 vCPUs (Intel Xeon).", "G₀W₀ of a doped supercell in our DFT code (72 atoms): 30 s on 16 vCPUs (Intel Xeon)."]}